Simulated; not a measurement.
{"formula": "Lu3(SeO3)4F", "space_group": "P6_3", "property": "phonon spectrum", "method": {"name": "harmonic phonons by finite displacements in r²SCAN", "program": "The DFT code for the forces and phonopy 4.13 for the interpolation, with our own scripts for the force constants and sums", "known_error": "In our tests of r²SCAN on insulators without moments, the highest optical frequency at Γ, without any longitudinal shift, was typically 1.3% from the measured one (91 crystals) and the entropy at 298 K 1.2% (62), with nine in ten within about 6 and 4%, but one soft polar mode was 30% too low."}, "notes": ["The force constants are from frozen waves at 4 distinct wavevectors, on a superlattice that is at least 14 Å across.", "The LO–TO splitting is from Born charges and ε∞ found by perturbation theory with r²SCAN.", "The optical frequencies at Γ are without the shift of the longitudinal modes.", "The sums over the modes are given whether or not the crystal survives to each temperature, and leave out anharmonicity and thermal expansion.", "An instability between the calculated wavevectors could be missed, as could a weak one to a uniform strain.", "The Debye temperature is that of a Debye spectrum with the same mean frequency, and can lie far from the usual one, which rests on the sound waves.", "The dispersion's lines are in the reciprocal axes of the conventional cell, and run from Γ up to the wave that doubles the primitive cell. A point with * is interpolated, which is least sure for the lowest branches, and can make a real mode imaginary. At ζ = 0 the longitudinal modes have their shift for that direction. Only the lowest and the highest modes are listed, and … stands for the rest.", "The remaining notes are on the crystal's structure and ground state.", "The gap in r²SCAN is typically 20 to 30% too narrow, by our tests."], "structure": {"cell": {"a": 9.918, "c": 7.051}, "sites": [["Lu", "6c", 0.0694, 0.5262, 0], ["Se", "2b", "1/3", "2/3", 0.5943], ["Se", "6c", 0.1374, 0.2999, 0.2798], ["O", "6c", 0.0812, 0.7231, 0.4442], ["O", "6c", 0.0915, 0.4466, 0.2949], ["O", "6c", 0.1236, 0.7646, 0.0712], ["O", "6c", 0.1585, 0.5428, 0.7015], ["F", "2b", "1/3", "2/3", 0.0308]], "relaxed_in": "r²SCAN", "starting_structure": "a measured one from the Crystallography Open Database"}, "values": {"has_imaginary_modes": false, "highest_frequency_cm-1": 893, "optical_frequencies_at_gamma_cm-1": [33, 51, 51, 66, 66, 78, 81, 81, 87, 87, 96, 96, 98, 102, 102, 107, 108, 114, 116, 116, 123, 123, 132, 146, 148, 152, 154, 154, 157, 157, 162, 162, 174, 175, 175, 182, 185, 189, 189, 195, 212, 212, 213, 213, 223, 229, 235, 236, 236, 237, 237, 248, 250, 253, 258, 276, 276, 279, 280, 280, 292, 299, 299, 316, 316, 339, 339, 341, 341, 364, 364, 367, 372, 372, 381, 393, 393, 395, 395, 423, 426, 426, 430, 430, 432, 473, 475, 475, 480, 489, 498, 498, 516, 658, 658, 661, 661, 682, 693, 712, 712, 749, 758, 758, 786, 786, 790, 790, 794, 807, 820, 868, 868, 880, 881, 890, 890], "highest_longitudinal_frequency_at_gamma_cm-1": 891, "frequencies_at_zone_boundary_cm-1": {"M": [19, 35, 42, 48, 53, 58, 67, 68, 71, 73, 83, 88, 91, 96, 97, 98, 100, 101, 107, 110, 113, 116, 124, 124, 128, 134, 138, 141, 146, 150, 152, 160, 160, 167, 167, 170, 175, 182, 189, 189, 190, 193, 198, 201, 212, 214, 219, 220, 228, 233, 235, 235, 237, 240, 252, 253, 257, 257, 274, 275, 278, 282, 284, 286, 305, 307, 310, 315, 336, 338, 344, 345, 366, 369, 372, 377, 379, 381, 387, 388, 394, 394, 421, 422, 426, 429, 436, 446, 474, 476, 476, 481, 483, 500, 506, 512, 659, 661, 671, 672, 692, 704, 712, 747, 753, 757, 764, 777, 781, 790, 795, 796, 815, 817, 870, 874, 878, 891, 892, 893], "L": [46, 46, 54, 54, 60, 60, 71, 71, 79, 79, 87, 87, 90, 90, 99, 99, 100, 100, 111, 111, 114, 114, 118, 118, 131, 131, 134, 134, 144, 144, 151, 151, 159, 159, 174, 174, 181, 181, 187, 187, 193, 193, 204, 204, 208, 208, 215, 215, 227, 227, 232, 232, 240, 240, 248, 248, 258, 258, 277, 277, 282, 282, 283, 283, 305, 305, 308, 308, 339, 339, 345, 345, 370, 370, 374, 374, 379, 379, 389, 389, 394, 394, 427, 427, 428, 428, 432, 432, 481, 481, 487, 487, 494, 494, 504, 504, 660, 660, 667, 667, 697, 697, 724, 724, 736, 736, 785, 785, 792, 792, 798, 798, 820, 820, 869, 869, 886, 886, 889, 889], "A": [46, 46, 48, 48, 59, 59, 69, 69, 78, 78, 90, 90, 94, 94, 94, 94, 99, 99, 104, 104, 118, 118, 119, 119, 126, 126, 135, 135, 147, 147, 152, 152, 158, 158, 168, 168, 182, 182, 188, 188, 191, 191, 203, 203, 211, 211, 214, 214, 230, 230, 233, 233, 237, 237, 247, 247, 261, 261, 281, 281, 281, 281, 287, 287, 301, 301, 309, 309, 336, 336, 345, 345, 365, 365, 375, 375, 379, 379, 393, 393, 395, 395, 425, 425, 428, 428, 431, 431, 484, 484, 485, 485, 487, 487, 515, 515, 657, 657, 662, 662, 687, 687, 728, 728, 744, 744, 784, 784, 788, 788, 800, 800, 829, 829, 871, 871, 884, 884, 886, 886]}, "dispersion_cm-1": {"(ζ, 0, 0)": {"ζ = 0": [0, 0, 0, 33, 51, 51, 66, 66, 78, 81, 83, 87, 87, 96, 98, 99, 102, 102, 107, 108, 114, "…", 868, 880, 881, 890, 890, 891], "ζ = 1/4*": [16, 22, 31, 34, 56, 58, 62, 66, 75, 79, 84, 87, 88, 96, 97, "…", 877, 879, 890, 892, 892], "ζ = 1/2": [19, 35, 42, 48, 53, 58, 67, 68, 71, 73, 83, 88, 91, 96, 97, "…", 874, 878, 891, 892, 893]}, "(ζ, ζ, 0)": {"ζ = 0": [0, 0, 0, 33, 51, 51, 66, 66, 78, 81, 83, 87, 87, 96, 98, 99, 102, 102, 107, 108, 114, "…", 868, 880, 881, 890, 890, 891], "ζ = 1/3*": [37, 37, 43, 45, 45, 56, 68, 71, 71, 73, 88, 88, 89, 95, 95, 98, 101, 104, 104, 112, 112, 115, "…", 816, 816, 872, 872, 878, 892, 892, 893], "ζ = 1/2": [19, 35, 42, 48, 53, 58, 67, 68, 71, 73, 83, 88, 91, 96, 97, "…", 874, 878, 891, 892, 893]}, "(0, 0, ζ)": {"ζ = 0": [0, 0, 0, 33, 51, 51, 66, 66, 78, 81, 81, 87, 87, 96, 96, 98, 102, 102, 107, 111, 116, 116, 122, 123, 123, "…", 836, 868, 868, 881, 888, 890, 890], "ζ = 1/4*": [26, 27, 42, 50, 50, 57, 64, 71, 75, 75, 84, 90, 92, 93, 94, "…", 877, 881, 882, 887, 891], "ζ = 1/2": [46, 46, 48, 48, 59, 59, 69, 69, 78, 78, 90, 90, 94, 94, 94, 94, 99, 99, 104, 104, 118, 118, 119, 119, 126, 126, 135, 135, 147, 147, "…", 800, 800, 829, 829, 871, 871, 884, 884, 886, 886]}}, "density_of_states": {"bin_width_cm-1": 50, "percent_of_modes": [3, 11, 12, 10, 10, 8, 7, 8, 5, 5, 2, 0, 0, 5, 3, 6, 2, 5]}, "mean_frequency_cm-1": 349, "mean_frequency_by_element_cm-1": {"Lu": 128, "Se": 268, "O": 435, "F": 299}, "debye_temperature_of_the_mean_frequency_K": 669, "widest_gap_cm-1": 141, "branch_groups": [{"branches": 58, "range_cm-1": [0, 265], "kinetic_energy_percent": {"O": 38, "Lu": 29, "Se": 29}}, {"branches": 6, "range_cm-1": [274, 292], "kinetic_energy_percent": {"O": 70, "Se": 19}}, {"branches": 4, "range_cm-1": [299, 319], "kinetic_energy_percent": {"O": 74, "Se": 13}}, {"branches": 4, "range_cm-1": [334, 347], "kinetic_energy_percent": {"O": 47, "F": 44}}, {"branches": 10, "range_cm-1": [359, 398], "kinetic_energy_percent": {"O": 85}}, {"branches": 6, "range_cm-1": [420, 447], "kinetic_energy_percent": {"O": 82, "Se": 15}}, {"branches": 8, "range_cm-1": [473, 516], "kinetic_energy_percent": {"O": 89}}, {"branches": 18, "range_cm-1": [657, 836], "kinetic_energy_percent": {"O": 85, "Se": 15}}, {"branches": 6, "range_cm-1": [865, 893], "kinetic_energy_percent": {"O": 89, "Se": 11}}], "zero_point_energy_meV_per_atom": 64.9, "vibrational_free_energy_meV_per_atom": {"50 K": 64, "100 K": 62, "200 K": 50, "298 K": 31, "600 K": -65, "1000 K": -248}, "vibrational_entropy_J_per_K_mol_atoms": {"50 K": 2.3, "100 K": 6.9, "200 K": 15.6, "298 K": 22.6, "600 K": 37.6, "1000 K": 49.7}, "isochoric_heat_capacity_J_per_K_mol_atoms": {"50 K": 4.2, "100 K": 9.4, "200 K": 15.8, "298 K": 19.2, "600 K": 23.0, "1000 K": 24.2}, "isochoric_specific_heat_at_298_K_J_per_g_K": 0.365, "mean_on_site_force_constant_N_per_m": {"Lu": 232, "Se": 567, "O": 236, "F": 110}, "rms_displacement_along_one_axis_at_298_K_Å": {"Lu": 0.086, "Se": 0.089, "O": 0.113, "F": 0.101}, "rms_displacement_along_one_axis_at_0_K_Å": {"Lu": 0.033, "Se": 0.038, "O": 0.062, "F": 0.059}, "rms_displacement_by_axis_at_298_K_Å": {"Lu": {"c": 0.074, "perpendicular to c": 0.092}, "Se": {"c": 0.089, "perpendicular to c": 0.089}, "O": {"c": 0.104, "perpendicular to c": 0.118}, "F": {"c": 0.105, "perpendicular to c": 0.099}}}, "ground_state": {"method": "r²SCAN", "program": "dft", "energy_above_hull_meV_per_atom": 0, "magnetic_order": "none"}, "notes_on_the_results": {"notes": ["The zone's boundary is listed only where a wave doubles the cell. The softest mode there has 53% of its kinetic energy on Lu, 30% on Se and 16% on O, and moves the atoms mostly perpendicular to c. Se moves furthest."]}, "run_times": {"this_property": ["r²SCAN single point, 183 runs: from 24 s (40 atoms, 48 k-points) to 4.4 min (80 atoms, 24 k-points) on 16 vCPUs, summing to 4.4 h.", "r²SCAN DFPT permittivity and Born charges with their ground state (40 atoms, 36 k-points, further k-points of its own for the field's response): 1.7 min on 16 vCPUs (Intel Xeon).", "phonopy, phonon spectrum and thermal properties from given force constants (40 atoms): 10 s on 4 vCPUs (AMD EPYC).", "phonopy, phonon density of states from given force constants (40 atoms): 5 s on 4 vCPUs (AMD EPYC).", "phonopy, phonon dispersion from given force constants (40 atoms): 2 s on 4 vCPUs (AMD EPYC).", "Together these used 71 vCPU-hours."]}}